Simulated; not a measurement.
{"material": "Hf0.5Zr0.5O2 with La on 6.25% of the cation sites and compensating vacancies on 1.56% of the O sites, as a (001) film at -3% biaxial strain", "wanted": "its permittivity, stiffness and piezoelectric constants", "series": ["Hf0.5Zr0.5O2 with 2 X on cation sites and 1 anion vacancy, in a cell of 32 formula units, as a (001) film at -3% strain: the element X changes", "Hf0.5Zr0.5O2 with 2 La on cation sites and 1 anion vacancy, in a cell of 32 formula units, as a (001) film: the strain changes", "Fluorite oxides with 2 La on cation sites and 1 anion vacancy, in a cell of 32 formula units, as a (001) film at -3% strain: the host changes"], "method": "Plane-wave PAW DFT in our DFT code, at 0 K, in a neutral periodic cell of 32 formula units, Hf15Zr15La2O63, with a smooth cutoff centred at 570 eV (510 in HSE06). Structures were searched with the learned potential PET-MAD, and relaxed on the forces of r²SCAN+rVV10. The cations are in one fixed quasi-random arrangement. Vacancies and guest anions are on the lowest sites that a search of each stress-free phase found. The search for the tetragonal phase leans against forms in which Hf and Zr lose their eighth bond, so such a form can lie lower. The film is a bulk cell with no surfaces, whose plane is held at this strain from the same composition's stress-free polar phase (positive is tensile). It can stretch and shear out of that plane. The other phases are clamped to that plane, each in the lowest of the orientations that fit it best. One that wasn't found may last in an orientation that fits less well. Values in r²SCAN, PBEsol and LDA are each relaxed again in that functional, on its own lattice. Gaps are between the last filled and the first empty level on four k-points that include Γ, after a search for lower electronic states, and HSE06's are on the r²SCAN+rVV10 structures. Optical permittivities and Born charges are by perturbation theory, on k-points that our DFT code refines. The ions' harmonic response, the stiffness and the Berry phases are by finite differences on the k-point (¼, ¼, ¼).", "definitions": "Permittivities are relative and at fixed strain, stiffnesses are at fixed field, and piezoelectric constants are the proper ones. All are those of one domain, with no part from moving walls, hopping defects or a change of phase. Axes 1, 2 and 3 are x, y and z, which lie along or near each cell's a, b and c. In the polar phase a is the long axis, and c points along the polarisation as counted from the fluorite structure. The tetragonal phase has a cell like the fluorite's, and its fourfold axis is that of its largest shift, which is usually a. d33f is along the normal of the film, with the plane across it clamped. A mean is a third of the trace. Stiffnesses are the slopes of the stress in the strained state, and C13 is that of σ3. The effective polar frequency is that at which one vibration with all the Born charges' strength would give the ions' part of the permittivity. The shifts are means along axis 3, for a field or a strain along it, and linearity is tested only there. Coordinations are Hoppe's effective ones.", "known_errors": ["Mean errors of r²SCAN+rVV10 against measurements at room temperature, with marks that were set beforehand: monoclinic and polar fluorites' static permittivity, 17% on 4 values (mark 25%); bulk yttria-stabilised zirconia's static permittivity, 21% on 4 values (mark 20%) and 44% on 1 change with doping, which misses; doped tetragonal and cubic films' static permittivity, 41% on 6 values (mark 25%), which misses; yttria-stabilised zirconia's optical permittivity, 9% on 1 value (mark 10%).", "For HfO2 and its alloys alone, the sizes were off by these amounts: static permittivity −31 to +145% (8 values).", "For ZrO2 and its alloys alone, the sizes were off by these amounts: static permittivity −11 to +27% (6 values); optical permittivity +9% (1 value).", "Laboratories differ by up to about half on these permittivities. Stiffnesses, piezoelectric constants, strained films and uncompensated vacancies weren't checked against measurements.", "Against denser k-meshes, in one or two doped cells, the semilocal permittivities, stiffnesses and e33 moved by 0.2% at most, and the shears' e by under 2%, but the one k-point splits tetragonal HfO2's two equal principal values by up to 6%.", "In 16 polar cells VASP, along our DFT code's patterns of shifts, differed on average by 2.9% in the ions' part of ε33, 3.7% in e33 and 0.6% in C33.", "In 3 doped hafnias, the standard deviation between two or three quasi-random arrangements was 0 to 2% in the monoclinic phase's mean static permittivity, 1 to 5% in the polar one's, 18 to 39% in the tetragonal one's and 7 to 43% in e33.", "In 5 doped zirconias, the standard deviation between two or three quasi-random arrangements was 0 to 1% in the monoclinic phase's mean static permittivity, 1 to 10% in the polar one's, 2 to 7% in the tetragonal one's and 3 to 32% in e33."], "doubts": ["Some of these results are doubtful; see the notes after them."], "phases": {"polar orthorhombic (Pca2₁)": {"mean_static_permittivity": {"r²SCAN+rVV10": 22.2, "r²SCAN": 22.6, "PBEsol": 23.4, "LDA": 22.8}, "static_permittivity_normal_to_the_film": {"r²SCAN+rVV10": 25.3, "r²SCAN": 25.6, "PBEsol": 26.2, "LDA": 25.9}, "static_permittivity_11_22_33": {"r²SCAN+rVV10": [19.3, 22.1, 25.3], "r²SCAN": [19.7, 22.5, 25.6], "PBEsol": [20.4, 23.7, 26.2], "LDA": [19.5, 23.1, 25.9]}, "mean_optical_permittivity": {"r²SCAN+rVV10": 4.9, "r²SCAN": 4.87, "PBEsol": 5.33, "LDA": 5.34}, "e33_C_per_m2": {"r²SCAN+rVV10": -0.48, "r²SCAN": -0.22, "PBEsol": -0.42, "LDA": -0.77}, "e31_C_per_m2": {"r²SCAN+rVV10": -0.52, "r²SCAN": -0.63, "PBEsol": -0.46, "LDA": -0.24}, "e32_C_per_m2": {"r²SCAN+rVV10": -1.65, "r²SCAN": -1.61, "PBEsol": -1.57, "LDA": -1.61}, "e15_C_per_m2": {"r²SCAN+rVV10": 0.03, "r²SCAN": -0.01, "PBEsol": 0.05, "LDA": 0.13}, "e24_C_per_m2": {"r²SCAN+rVV10": 0.77, "r²SCAN": 0.77, "PBEsol": 0.81, "LDA": 0.84}, "d33f_pm_per_V": {"r²SCAN+rVV10": -1.26, "r²SCAN": -0.59, "PBEsol": -1.15, "LDA": -2.0}, "C11_C22_C33_GPa": {"r²SCAN+rVV10": [425, 357, 396], "r²SCAN": [420, 361, 396], "PBEsol": [407, 346, 385], "LDA": [423, 356, 403]}, "C23_C13_C12_GPa": {"r²SCAN+rVV10": [155, 152, 192], "r²SCAN": [155, 147, 188], "PBEsol": [151, 150, 187], "LDA": [158, 164, 197]}, "C44_C55_C66_GPa": {"r²SCAN+rVV10": [91, 96, 137], "r²SCAN": [89, 92, 134], "PBEsol": [84, 89, 129], "LDA": [88, 94, 136]}, "gap_eV": {"r²SCAN+rVV10": 4.19, "r²SCAN": 4.22, "PBEsol": 3.7, "LDA": 3.69, "HSE06": 5.28}, "lattice_constants_A": {"r²SCAN+rVV10": [5.123, 4.914, 5.223], "r²SCAN": [5.139, 4.925, 5.235], "PBEsol": [5.113, 4.908, 5.218], "LDA": [5.068, 4.872, 5.178]}, "what_explains_them_in_r²SCAN+rVV10": {"angles_deg": [89.8, 90.2, 90.0], "volume_per_cation_site_A3": 32.87, "density_g_per_cm3": 8.417, "by_element": {"La": {"coordination": 6.8, "bond_A": 2.395, "bader_charge_e": 2.13, "mean_born_charge_e": 4.35, "shift_against_O_pm_per_MV_per_cm": 0.94, "shift_against_O_pm_per_percent_of_strain": -0.94}, "Hf": {"coordination": 6.7, "bond_A": 2.11, "bader_charge_e": 2.72, "mean_born_charge_e": 5.24, "shift_against_O_pm_per_MV_per_cm": 0.82, "shift_against_O_pm_per_percent_of_strain": -0.46}, "Zr": {"coordination": 6.5, "bond_A": 2.118, "bader_charge_e": 2.67, "mean_born_charge_e": 5.3, "shift_against_O_pm_per_MV_per_cm": 0.85, "shift_against_O_pm_per_percent_of_strain": -0.66}, "O": {"coordination": 3.3, "bond_A": 2.117, "bader_charge_e": -1.35, "mean_born_charge_e": -2.65}}, "mean_stress_in_the_plane_GPa": -13.3, "anions'_mean_polar_shift_A": 0.269, "vacancies'_and_guest_anions'_sites": [{"what": "anion vacancy", "bonded_sites": ["Hf", "La", "Zr"], "nearest_dopant_A": 2.0}], "effective_polar_frequency_per_cm": 316, "ions'_part_of_the_permittivity_33": {"linear": 20.4, "between fields of ±1 MV/cm": 20.4}, "with_the_ions_clamped": {"e33_C_per_m2": 0.61, "C33_GPa": 443}, "ions'_part_of_e33_C_per_m2": {"linear": -1.09, "between strains of ±0.5%": -1.09}}}, "tetragonal (P4₂/nmc)": {"orientation": "It has its fourfold axis along the film's normal.", "mean_static_permittivity": {"r²SCAN+rVV10": 44.3, "PBEsol": 55.3, "LDA": 34.5}, "static_permittivity_normal_to_the_film": {"r²SCAN+rVV10": 20.6, "PBEsol": 22.9, "LDA": 21.7}, "static_permittivity's_principal_values": {"r²SCAN+rVV10": [20.3, 40.2, 72.5], "PBEsol": [21.9, 41.9, 102.1], "LDA": [21.7, 35.3, 46.5]}, "mean_optical_permittivity": {"r²SCAN+rVV10": 4.87, "PBEsol": 5.31, "LDA": 5.33}, "gap_eV": {"r²SCAN+rVV10": 4.54, "PBEsol": 4.04, "LDA": 4.01, "HSE06": 5.66}, "lattice_constants_A": {"r²SCAN+rVV10": [5.123, 4.914, 5.284], "PBEsol": [5.113, 4.908, 5.268], "LDA": [5.068, 4.872, 5.205]}, "share_of_Hf_and_Zr_with_eight_bonds_of_those_that_vacancies_allow": {"r²SCAN+rVV10": 0.65, "PBEsol": 0.65, "LDA": 0.65}, "no_value": {"r²SCAN": "It relaxed to a structure nearer to the polar phase. It ended 0.12 Å rms from the pure polar phase, with 0 atoms over 0.7 Å from its sites, and 8% of the way to the antipolar phase."}, "what_explains_them_in_r²SCAN+rVV10": {"angles_deg": [90.0, 89.3, 90.0], "volume_per_cation_site_A3": 33.25, "density_g_per_cm3": 8.32, "by_element": {"La": {"coordination": 7.1, "bond_A": 2.404, "bader_charge_e": 2.14, "mean_born_charge_e": 4.28, "shift_against_O_pm_per_MV_per_cm": 0.85}, "Hf": {"coordination": 6.4, "bond_A": 2.111, "bader_charge_e": 2.72, "mean_born_charge_e": 5.26, "shift_against_O_pm_per_MV_per_cm": 0.56}, "Zr": {"coordination": 6.5, "bond_A": 2.131, "bader_charge_e": 2.68, "mean_born_charge_e": 5.36, "shift_against_O_pm_per_MV_per_cm": 0.63}, "O": {"coordination": 3.3, "bond_A": 2.129, "bader_charge_e": -1.36, "mean_born_charge_e": -2.66}}, "mean_stress_in_the_plane_GPa": -9.7, "anions'_mean_tetragonal_shift_along_a_b_c_A": [0.03, 0.03, 0.27], "vacancies'_and_guest_anions'_sites": [{"what": "anion vacancy", "bonded_sites": ["Hf", "La", "Zr", "Zr"], "nearest_dopant_A": 2.1}], "effective_polar_frequency_per_cm": 208, "ions'_part_of_the_permittivity_33": {"linear": 15.8, "between fields of ±1 MV/cm": 15.8}}}, "monoclinic (P2₁/c)": {"orientation": "It has its long axis (when stress-free) along the film's normal and its twofold axis in the film's plane.", "mean_static_permittivity": {"r²SCAN+rVV10": 18.2, "r²SCAN": 18.6, "PBEsol": 19.0, "LDA": 18.1}, "static_permittivity_normal_to_the_film": {"r²SCAN+rVV10": 16.5, "r²SCAN": 16.5, "PBEsol": 16.8, "LDA": 16.1}, "static_permittivity's_principal_values": {"r²SCAN+rVV10": [16.0, 18.9, 19.7], "r²SCAN": [16.2, 19.4, 20.2], "PBEsol": [16.5, 19.8, 20.8], "LDA": [15.8, 18.8, 19.8]}, "mean_optical_permittivity": {"r²SCAN+rVV10": 4.78, "r²SCAN": 4.74, "PBEsol": 5.18, "LDA": 5.2}, "gap_eV": {"r²SCAN+rVV10": 4.06, "r²SCAN": 4.08, "PBEsol": 3.55, "LDA": 3.52, "HSE06": 5.13}, "lattice_constants_A": {"r²SCAN+rVV10": [5.123, 4.914, 5.396], "r²SCAN": [5.139, 4.925, 5.434], "PBEsol": [5.113, 4.908, 5.409], "LDA": [5.068, 4.872, 5.352]}, "what_explains_them_in_r²SCAN+rVV10": {"angles_deg": [96.9, 90.1, 90.0], "volume_per_cation_site_A3": 33.71, "density_g_per_cm3": 8.208, "by_element": {"La": {"coordination": 5.8, "bond_A": 2.339, "bader_charge_e": 2.12, "mean_born_charge_e": 4.35, "shift_against_O_pm_per_MV_per_cm": 0.71}, "Hf": {"coordination": 6.5, "bond_A": 2.103, "bader_charge_e": 2.71, "mean_born_charge_e": 5.18, "shift_against_O_pm_per_MV_per_cm": 0.47}, "Zr": {"coordination": 6.5, "bond_A": 2.114, "bader_charge_e": 2.67, "mean_born_charge_e": 5.24, "shift_against_O_pm_per_MV_per_cm": 0.47}, "O": {"coordination": 3.3, "bond_A": 2.112, "bader_charge_e": -1.35, "mean_born_charge_e": -2.62}}, "mean_stress_in_the_plane_GPa": -13.2, "vacancies'_and_guest_anions'_sites": [{"what": "anion vacancy", "bonded_sites": ["Hf", "La", "Zr"], "nearest_dopant_A": 2.0}], "effective_polar_frequency_per_cm": 356, "ions'_part_of_the_permittivity_33": {"linear": 11.9, "between fields of ±1 MV/cm": 11.9}}}}, "changes": {"from": "Hf0.5Zr0.5O2 with La on 6.25% of the cation sites and compensating vacancies on 1.56% of the O sites, as a (001) film at 0% biaxial strain", "the polar phase's static permittivity normal to the film": {"r²SCAN+rVV10": -0.3, "r²SCAN": -0.8, "PBEsol": -0.3, "LDA": 0.9, "methods_agree_on_the_sign": "no"}, "the polar phase's e33, in C/m²": {"r²SCAN+rVV10": 1.05, "r²SCAN": 1.17, "PBEsol": 1.04, "LDA": 0.89, "methods_agree_on_the_sign": "yes"}, "the polar phase's d33 with its plane clamped, in pm/V": {"r²SCAN+rVV10": 3.09, "r²SCAN": 3.32, "PBEsol": 3.11, "LDA": 2.7, "methods_agree_on_the_sign": "yes"}, "the monoclinic phase's static permittivity normal to the film, with its long axis (when stress-free) along the film's normal and its twofold axis in the film's plane": {"r²SCAN+rVV10": 0.0, "r²SCAN": -0.4, "PBEsol": -0.2, "LDA": 0.0, "methods_agree_on_the_sign": "too close to tell"}}, "r²SCAN+rVV10_structure_of_the_polar_phase": {"cell_A": [[10.245, 0.0, 0.0], [0.0, 9.828, 0.0], [-0.029, 0.036, 10.446]], "fractional_positions": {"La": "0.9882 0.0033 0.9869; 0.7504 0.5175 0.7510", "Hf": "0.9834 0.9872 0.5006; 0.0191 0.7592 0.2474; 0.9851 0.4835 0.4997; 0.0142 0.2603 0.7461; 0.7341 0.7587 0.4898; 0.7340 0.2552 0.5044; 0.4960 0.7641 0.7399; 0.5143 0.7605 0.2464; 0.4885 0.4879 0.0062; 0.4854 0.4854 0.5063; 0.5199 0.2526 0.7557; 0.2655 0.9903 0.2477; 0.2358 0.7565 0.9990; 0.2326 0.7575 0.4935; 0.2354 0.2653 0.0069", "Zr": "0.0221 0.7517 0.7424; 0.9872 0.4876 0.9931; 0.0193 0.2624 0.2539; 0.7613 0.9805 0.7394; 0.7684 0.9922 0.2559; 0.7366 0.7644 0.0125; 0.7673 0.4856 0.2648; 0.7354 0.2644 0.0084; 0.4851 0.9927 0.9976; 0.4825 0.9919 0.4969; 0.5172 0.2585 0.2533; 0.2589 0.9917 0.7494; 0.2714 0.4834 0.7516; 0.2702 0.4909 0.2533; 0.2349 0.2573 0.5003", "O": "0.8577 0.8283 0.8592; 0.8769 0.8353 0.6173; 0.8744 0.8483 0.3739; 0.8733 0.8424 0.1318; 0.9607 0.5701 0.7958; 0.8136 0.5785 0.5250; 0.9424 0.5806 0.3012; 0.8001 0.5756 0.9968; 0.8823 0.3244 0.8831; 0.8789 0.3481 0.6237; 0.8714 0.3460 0.3801; 0.8808 0.3682 0.1308; 0.9345 0.0733 0.7691; 0.8065 0.0718 0.5512; 0.9393 0.0864 0.3211; 0.8093 0.0996 0.0905; 0.6168 0.8591 0.8697; 0.6230 0.8869 0.6214; 0.6169 0.8919 0.3748; 0.6273 0.9050 0.1267; 0.5828 0.6464 0.5906; 0.6892 0.6675 0.3049; 0.5684 0.6608 0.0725; 0.6152 0.3808 0.8850; 0.6247 0.3816 0.6251; 0.6220 0.3962 0.3826; 0.6316 0.4016 0.1340; 0.6806 0.1387 0.8347; 0.5687 0.1505 0.5803; 0.6816 0.1607 0.3269; 0.5603 0.1652 0.0720; 0.3661 0.8529 0.8723; 0.3743 0.8528 0.6174; 0.3675 0.8521 0.3700; 0.3837 0.8525 0.1204; 0.4676 0.5842 0.8221; 0.3251 0.5916 0.5740; 0.4404 0.5906 0.3274; 0.3206 0.5881 0.0680; 0.3725 0.3507 0.8774; 0.3831 0.3475 0.6283; 0.3737 0.3535 0.3794; 0.3819 0.3530 0.1285; 0.4312 0.0825 0.8150; 0.3145 0.0871 0.5695; 0.4347 0.0869 0.3190; 0.3156 0.0861 0.0663; 0.1255 0.8798 0.8625; 0.1301 0.8933 0.6181; 0.1198 0.8978 0.3737; 0.1397 0.8860 0.1290; 0.2030 0.6560 0.8159; 0.0697 0.6564 0.5586; 0.1883 0.6627 0.3153; 0.0595 0.6649 0.0573; 0.1266 0.3927 0.8773; 0.1330 0.3942 0.6288; 0.1233 0.3995 0.3782; 0.1349 0.4085 0.1277; 0.1724 0.1515 0.8350; 0.0648 0.1625 0.5620; 0.1901 0.1631 0.3199; 0.0757 0.1777 0.0863"}}, "notes_on_the_results": {"doubts": ["The methods disagree widely on the polar phase's e33, in C/m²: from -0.77 to -0.22.", "In every method the tetragonal cell has distorted with the cell's own period, and only 65% of the Hf and Zr that could have eight bonds keep them. That can halve its permittivity.", "The methods disagree widely on the tetragonal phase's mean static permittivity: from 34.5 to 55.3."]}, "run_times": ["one phase's search with PET-MAD, and its r²SCAN+rVV10 relaxations in our DFT code, 6 runs (95 atoms): 694 to 3,458 s each on 4 vCPUs (AMD EPYC).", "one phase's r²SCAN+rVV10 relaxations in our DFT code as a clamped film, with starts and steps from PET-MAD, 3 runs (95 atoms): 219 to 336 s each on 8 vCPUs (AMD EPYC, Intel Xeon).", "r²SCAN+rVV10 relaxations and responses to fields and strains, for 3 phases, in our DFT code (95 atoms): 6,012 s on 16 vCPUs (AMD EPYC 9755).", "the phases relaxed again in r²SCAN, in our DFT code, with steps from PET-MAD (95 atoms): 460 s on 8 vCPUs (Intel Xeon).", "r²SCAN relaxations and responses to fields and strains, for 2 phases, in our DFT code (95 atoms): 1,883 s on 16 vCPUs (Intel Xeon 6975P-C).", "the phases relaxed again in PBEsol, in our DFT code, with steps from PET-MAD (95 atoms): 403 s on 8 vCPUs (Intel Xeon).", "PBEsol relaxations and responses to fields and strains, for 3 phases, in our DFT code (95 atoms): 2,764 s on 16 vCPUs (AMD EPYC 9755).", "the phases relaxed again in LDA, in our DFT code, with steps from PET-MAD (95 atoms): 320 s on 8 vCPUs (Intel Xeon).", "LDA relaxations and responses to fields and strains, for 3 phases, in our DFT code (95 atoms): 1,000 s on 16 vCPUs (AMD EPYC).", "HSE06 single points in our DFT code, with a search for lower electronic states (95 atoms): 825 s on 16 vCPUs (AMD EPYC)."]}